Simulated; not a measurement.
{"formula": "K2AcUS4", "space_group": "P2/m", "property": "relaxed structure and formation energy", "method": {"name": "r²SCAN+rVV10", "program": "dft", "known_error": "On compounds of Pa to Cm in our tests, with or without rVV10, it missed over 50 measured formation enthalpies by 0.07 to 0.08 eV per atom and 147 volumes by 2.2% on average."}, "notes": ["A learned potential took the relaxation's first steps, and DFT finished it. No distortion of lower symmetry was looked for, except any that an order of spins or orbitals brings, so the crystal may be unstable against one.", "The values with spin–orbit coupling rest on a further run, with no atom moved and the spins started along c. All the others leave it out. With Pa to Cm we haven't tested the coupling's effect on the formation energy against measurement, and it can differ much between functionals and between programs.", "The hull is built from a list of measured and predicted phases of these elements, in the same method. Most of those were relaxed by a learned potential and then loosely by DFT, which in a few left the potential's cell as it was.", "In our tests the cohesive energies of Th to Cm missed by up to 1 eV per atom.", "A label such as K1 counts that element's sites, in the structure's order.", "The formation energy is relative to bcc K, fcc Ac, α-U and orthorhombic S₈.", "Our list of phases has no other structure of this formula, so none was compared.", "A partly filled 5f shell has several states in r²SCAN, and a calculation can end in one that is up to 0.1 eV per atom above the lowest, with another gap and another ranking of the magnetic orders.", "The moments on uranium are the spins alone, without the orbital moment, which opposes the spin and is usually as large or larger. The real moments on uranium, and their order, may be quite different, or they may vanish.", "Actinium and uranium have no stable isotopes, so this crystal is radioactive.", "With spin–orbit coupling a gap in r²SCAN+rVV10 is usually too narrow, so it needn't be nearer the real one than the gap without.", "r²SCAN+rVV10 can choose the wrong magnetic order, or give one to a crystal that really has none."], "caution": "Some of these results are doubtful; see the notes after them.", "values": {"formation_energy_eV_per_atom": -1.969, "energy_above_hull_meV_per_atom": 16, "cohesive_energy_eV_per_atom": 4.97, "band_gap_eV": 0.15, "gap_is_direct": false, "least_direct_gap_eV": 0.18, "density_g_per_cm3": 4.82, "volume_Å3_per_atom": 28.94, "magnetic_order": "ferromagnetic", "kind_of_order_is_decided_in_this_method": false, "net_moment_μB_per_formula_unit": 3.0, "formation_energy_with_spin_orbit_eV_per_atom": -1.952, "band_gap_with_spin_orbit_eV": 0.0, "dimensions_of_bonding": 3, "is_polar": false, "nearest_neighbours_Å": {"U–S": 2.86, "Ac–S": 2.97, "K–S": 3.18}, "neighbours": {"K1": "6 S at 3.29 Å [KS₆ octahedron, angles 81 to 99°]", "K2": "6 S (4 at 3.18 and 2 at 3.19 Å) [KS₆ octahedron, angles 81 to 99°]", "Ac": "6 S (4 at 2.97 and 2 at 2.99 Å) [AcS₆ octahedron, angles 84 to 96°]", "U": "6 S (2 at 2.86 and 4 at 2.87 Å) [US₆ octahedron, angles 83 to 97°]", "S1": "1 U at 2.86 Å, 2 Ac at 2.97 Å and 3 K (2 at 3.18 and 1 at 3.29 Å)", "S2": "2 U at 2.87 Å, 1 Ac at 2.99 Å and 3 K (1 at 3.19 and 2 at 3.29 Å)"}, "lowest_mixture_of_other_formulas": [{"formula": "KAcS2", "space_group": "R-3m", "share_of_atoms": 0.5, "formation_energy_eV_per_atom": -2.193, "structure_is_by_analogy": true}, {"formula": "KUS2", "space_group": "R-3m", "share_of_atoms": 0.5, "formation_energy_eV_per_atom": -1.777, "structure_is_from": "Alexandria"}], "energy_above_that_mixture_meV_per_atom": 16}, "structure": {"cell": {"a": 7.426, "b": 4.281, "c": 7.693, "beta": 108.78}, "sites": [["K", "1a", 0, 0, 0], ["K", "1e", 0.5, 0.5, 0], ["Ac", "1f", 0, 0.5, 0.5], ["U", "1g", 0.5, 0, 0.5], ["S", "2m", 0.2514, 0, 0.717], ["S", "2n", 0.2756, 0.5, 0.2903]], "relaxed_in": "r²SCAN+rVV10", "before_relaxation": {"source": "a calculated one from the Alexandria database", "space_group": "P2/m", "cell": {"a": 7.403, "b": 4.249, "c": 7.814, "beta": 108.31}, "sites": [["K", "1a", 0, 0, 0], ["K", "1e", 0.5, 0.5, 0], ["Ac", "1f", 0, 0.5, 0.5], ["U", "1g", 0.5, 0, 0.5], ["S", "2m", 0.255, 0, 0.7133], ["S", "2n", 0.2816, 0.5, 0.2963]]}}, "notes_on_the_results": {"notes": ["Through its 6 S, Ac shares edges with 2 Ac and 4 U. Through its 6 S, U shares edges with 4 Ac and 2 U. That count leaves out K.", "The magnetic order is undecided, since the lowest states are too close to rank with confidence.", "The gap depends on the order: in r²SCAN+rVV10 and on the same k-points, another state, with opposed spins and no net moment, has a gap that is 0.08 eV wider.", "The band gap is indirect, from Γ to the zone-boundary point k = (0.5, 0.5, −0.5). Both edges of the gap belong to the majority spin. The least direct gap within one spin lies at Γ. r²SCAN puts the filled 5f levels of uranium too high and the empty ones too low, so the real gap may be much wider than r²SCAN's. Here k is in the reciprocal axes of the conventional cell.", "With spin–orbit coupling it has no gap, as the valence and conduction bands, of both spins together, overlap by at least 0.09 eV."]}, "run_times": {"relaxation_and_ground_state": ["The learned potential PET-OMat, first guess at the structure, which DFT may not use (8 atoms): 6 s on 4 vCPUs (AMD EPYC).", "r²SCAN+rVV10 single point, 8 runs (8 atoms): from 18 s (54 k-points, light settings) to 7.3 min (48 k-points, spin-polarised) on 4 vCPUs, summing to 20 min.", "r²SCAN+rVV10 single point, 14 runs (spin-polarised): from 23 s (16 atoms, 30 k-points, light settings) to 12 min (32 atoms, 50 k-points) on 16 vCPUs (Intel Xeon), summing to 51 min.", "r²SCAN+rVV10 relaxation (8 atoms, 168 k-points, spin-polarised, 6 steps): 2.9 min on 16 vCPUs (Intel Xeon).", "r²SCAN+rVV10 relaxation (16 atoms, 80 k-points, spin-polarised, 5 steps): 16 min on 32 vCPUs (Intel Xeon).", "r²SCAN+rVV10 single point with band energies, 2 runs (8 atoms, 200 k-points, spin-polarised): 2.2 min (bands at 144 k-points) and 3.6 min (bands at 22 k-points) on 16 vCPUs (Intel Xeon).", "r²SCAN+rVV10 single point with band energies (8 atoms, 54 k-points, bands at 12 k-points, spin-polarised): 2.2 min on 4 vCPUs (Intel Xeon).", "r²SCAN+rVV10+SOC single point with band energies (8 atoms, 54 k-points, bands at 12 k-points): 1.9 min on 16 vCPUs (Intel Xeon).", "Together these used 27 vCPU-hours."]}}